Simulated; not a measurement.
{"formula": "RbMnScF6", "space_group": "P312", "property": "refractive index and optical absorption", "method": {"name": "r²SCAN+U by independent particles, moved to HSE06's gap, without excitons, local fields, phonons or spin–orbit coupling", "program": "dft", "known_error": "We have no test on magnets, and in our tests on 54 other crystals with direct gaps over 1.2 eV, it missed the refractive index measured below the gap by 3% on average."}, "notes": ["In a magnet one shift for all transitions is crude, and those within an ion's own shell, which colour many such crystals, are missing.", "The onsets share the error of HSE06's gap. We have no test on such salts of divalent manganese, and in our tests on ten ionic halides without moments, to which it gave 4 to 6 eV, HSE06 was 1.1 to 2.6 eV narrower than the measured band gap.", "The remaining notes are on the crystal's structure and ground state.", "In our tests on five chlorides and bromides, the gap in r²SCAN with a U was up to 1.5 eV too narrow. We have tested no fluoride, whose gap may be several eV too narrow.", "r²SCAN+U can choose the wrong magnetic order, or give one to a crystal that really has none."], "caution": "The crystal's structure or ground state is in some doubt; see the notes after the results.", "values": {"refractive_index_at_long_wavelengths": 1.42, "electronic_permittivity": 2.01, "refractive_index_at_589_nm": 1.43, "refractive_index_at_589_nm_by_polarisation": {"across c": 1.43, "along c": 1.41}, "birefringence_at_long_wavelengths": 0.018, "birefringence_at_589_nm": 0.019, "abbe_number": 75, "onset_of_direct_absorption_at_1_per_μm_eV": 6.01, "onset_above_band_gap_eV": 0.39, "onset_of_direct_absorption_at_10_per_μm_eV": 9.15, "direct_absorption_at_589_nm_per_μm": 0, "efficiency_of_an_ideal_solar_cell_0.5_μm_thick_by_direct_absorption_percent": 0.0}, "structure": {"cell": {"a": 5.619, "c": 5.906}, "sites": [["Rb", "1a", 0, 0, 0], ["Mn", "1d", "1/3", "2/3", 0.5], ["Sc", "1f", "2/3", "1/3", 0.5], ["F", "6l", 0.3916, 0.0134, 0.6897]], "relaxed_in": "r²SCAN+U (U = 1.7 eV on Mn)", "starting_structure": "a calculated one from the Alexandria database"}, "ground_state": {"method": "r²SCAN+U", "program": "dft", "energy_above_hull_meV_per_atom": 40, "magnetic_order": "ferromagnetic", "kind_of_order_is_decided_in_this_method": false}, "notes_on_the_results": {"notes": ["Every transition is moved up by 1.12 eV, which makes the least direct gap 5.62 eV, as in HSE06. That is also its band gap.", "The transition across r²SCAN+U's least direct gap, at Γ, is weak: its Kane energy 2|p|²/m is 0.05 eV, as a mean over polarisations (0.07 across c and 0.00 along c). That is summed over the 2 transitions within about 0.03 eV of the lowest. No transition at that point up to 3.0 eV higher has a mean Kane energy of 1 eV.", "Direct absorption that is under 1 per μm, but can still matter in a thick piece, begins at the least direct gap of 5.62 eV.", "Some polarisation reaches 1 per μm at 5.98 eV, and at 6.17 eV all of them do, a spread of 0.18 eV. By axis, it is first reached at 5.98 eV across c and 6.17 eV along c.", "Up to 13 eV, the mean ε₂, smoothed by 0.1 eV, has peaks of 0.18 at 6.2 eV, 0.17 at 8.2 eV, 2.5 at 9.6 eV and 2.7 at 11.5 eV.", "The remaining notes are on the crystal's structure and ground state.", "The magnetic order is undecided, since the lowest states are too close to rank with confidence.", "The gap depends on the order: in r²SCAN+U and on the same k-points, another state, with opposed spins and no net moment, has a gap that is 0.15 eV wider."]}, "run_times": {"this_property": ["HSE06 single point with band energies (9 atoms, 4×4×4 k-mesh, bands at 1 k-point, spin-polarised): 40 s on 16 vCPUs (Intel Xeon).", "r²SCAN+U single point with independent-particle optics (9 atoms, 392 k-points, 84 bands, k·p interpolation between the k-points, spin-polarised): 2.4 min on 4 vCPUs (Intel Xeon).", "r²SCAN+U single point with independent-particle optics (9 atoms, 392 k-points, 1 k-point for the optics, 28 empty bands, spin-polarised): 2.4 min on 4 vCPUs (Intel Xeon).", "Together these used 30 vCPU-minutes."]}}